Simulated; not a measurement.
{"formula": "CaNiP2O7", "space_group": "P-1", "property": "band gap", "method": {"name": "HSE06, without phonons or spin–orbit coupling", "program": "dft", "known_error": "In our tests on 44 magnetic insulators of 3d metals, HSE06 missed the measured gap, mostly an edge of absorption, by 0.7 eV on average, and was usually too wide."}, "notes": ["Whether the gap is direct is judged in the zone of the magnetic cell, which is twice as large as the crystal's primitive cell and folds its bands.", "Excitations within a partly filled d shell can absorb light far below this gap.", "The remaining notes are on the crystal's structure and ground state.", "r²SCAN+U can choose the wrong magnetic order, or give one to a crystal that really has none."], "caution": "The crystal's structure or ground state is in some doubt; see the notes after the results.", "structure": {"cell": {"a": 6.498, "b": 6.474, "c": 6.453, "alpha": 80.73, "beta": 83.99, "gamma": 68.14}, "sites": [["Ca", "2i", 0.2562, 0.2799, 0.4102], ["Ni", "2i", 0.2179, 0.9071, 0.8596], ["P", "2i", 0.2396, 0.7896, 0.3663], ["P", "2i", 0.3409, 0.3603, 0.8889], ["O", "2i", 0.1259, 0.9612, 0.1814], ["O", "2i", 0.1092, 0.6504, 0.473], ["O", "2i", 0.1884, 0.596, 0.9135], ["O", "2i", 0.25, 0.2212, 0.783], ["O", "2i", 0.3156, 0.8988, 0.5229], ["O", "2i", 0.4522, 0.2296, 0.0914], ["O", "2i", 0.459, 0.6075, 0.2756]], "relaxed_in": "r²SCAN+U (U = 2.4 eV on Ni)", "starting_structure": "a calculated one from the Materials Project"}, "values": {"band_gap_eV": 5.5, "gap_type": "indirect, but nearly direct", "least_direct_gap_eV": 5.52, "sizes_of_the_largest_moments_within_atomic_spheres_μB": {"Ni": 1.75}}, "ground_state": {"method": "r²SCAN+U", "program": "dft", "energy_above_hull_meV_per_atom": 6, "band_gap_eV": 4.21, "magnetic_order": "antiferromagnetic"}, "notes_on_the_results": {"notes": ["The remaining notes are on the crystal's structure and ground state.", "The crystal's relaxation moved far from the starting structure."]}, "run_times": {"this_property": ["HSE06 single point with band energies (44 atoms, 12 k-points, bands at 3 k-points, spin-polarised): 90 s on 16 vCPUs (AMD EPYC)."]}}